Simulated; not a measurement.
{"formula": "YAg2ScS4", "space_group": "P2/m", "property": "electric field gradients and quadrupole couplings", "method": {"name": "r²SCAN", "program": "dft", "known_error": "In our tests on 74 crystals, 83 quadrupole couplings of various elements lay typically 10% from the measured ones, and within 25% four times in five, though small ones can be far off."}, "notes": ["The gradients are for atoms at rest. Vzz is the tensor's principal value of largest size. A coupling is the size of eQVzz/h, for the isotope's tabulated quadrupole moment Q (Stone, IAEA, INDC(NDS)-0833, 2021). A site's number counts its element's sites in the structure's order.", "The remaining notes are on the crystal's structure and ground state.", "r²SCAN puts Cu's and Ag's filled d levels too high, so such a compound's gap is typically 0.6 to 1.1 eV too narrow, and can close."], "structure": {"cell": {"a": 6.747, "b": 3.89, "c": 6.716, "beta": 111.45}, "sites": [["Ag", "1a", 0, 0, 0], ["Ag", "1e", 0.5, 0.5, 0], ["Y", "1f", 0, 0.5, 0.5], ["Sc", "1g", 0.5, 0, 0.5], ["S", "2m", 0.2641, 0, 0.7333], ["S", "2n", 0.2598, 0.5, 0.269]], "relaxed_in": "r²SCAN", "starting_structure": "a calculated one from the Alexandria database"}, "values": {"sites": {"Ag1": {"Vzz_1e21_V_per_m2": 3.53, "asymmetry": 0.13}, "Ag2": {"Vzz_1e21_V_per_m2": 2.77, "asymmetry": 0.34}, "Y": {"Vzz_1e21_V_per_m2": 2.88, "asymmetry": 0.27}, "Sc": {"Vzz_1e21_V_per_m2": 1.04, "asymmetry": 0.76, "Vzz_axis": "at 83° to its shortest bond (to S)", "isotope": "45Sc", "quadrupole_coupling_size_MHz": 5.53, "highest_NQR_line_MHz": 1.11}, "S1": {"Vzz_1e21_V_per_m2": 1.08, "asymmetry": 0.1, "isotope": "33S", "quadrupole_coupling_size_MHz": 1.81, "highest_NQR_line_MHz": 0.905}, "S2": {"Vzz_1e21_V_per_m2": -2.4, "asymmetry": 0.43, "isotope": "33S", "quadrupole_coupling_size_MHz": 4.03, "highest_NQR_line_MHz": 2.08}}}, "ground_state": {"method": "r²SCAN", "program": "dft", "energy_above_hull_meV_per_atom": 45, "magnetic_order": "none"}, "run_times": {"this_property": ["r²SCAN single point with electric field gradients (8 atoms, 240 k-points): 9 s on 4 vCPUs (AMD EPYC)."]}}